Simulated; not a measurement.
{"formula": "EuPd2(SO4)4", "space_group": "C2/m", "property": "electric field gradients and quadrupole couplings", "method": {"name": "r²SCAN", "program": "dft", "known_error": "In our tests on 74 crystals, none a known magnet or with a U, 83 quadrupole couplings lay typically 10% from the measured ones, but small ones can be far off, and in four salts with nearly degenerate d orbitals Fe's Mössbauer splittings were mostly 1.6 to 3 times too large."}, "notes": ["The gradients are for atoms at rest. Vzz is the tensor's principal value of largest size. A coupling is the size of eQVzz/h, for the isotope's tabulated quadrupole moment Q (Stone, IAEA, INDC(NDS)-0833, 2021). A site's number counts its element's sites in the structure's order.", "Spin–orbit coupling is left out, which can move the gradients at and beside Eu. In our tests it moved some heavy elements' by next to nothing, and Bi's in Bi₂Se₃ by over half.", "The gradients are those of the magnetic state, whose order, uneven filling of the orbitals or slight distortion can give a site a gradient or an asymmetry that the structure's symmetry forbids. Where it makes a site's atoms differ, the largest is given. An NQR line leaves out the hyperfine field of that order, which would split it.", "The remaining notes are on the crystal's structure and ground state.", "r²SCAN can make the volume of a compound of divalent Eu 5% too small. It also binds trivalent Eu too weakly, by about 0.6 eV for each Eu atom beyond its usual error, in our test against measurement.", "r²SCAN can choose the wrong magnetic order in a metal."], "caution": "Some of these results are doubtful; see the notes after them.", "structure": {"cell": {"a": 8.987, "b": 8.98, "c": 8.665, "beta": 111.18}, "sites": [["Eu", "2a", 0, 0, 0], ["Pd", "2c", 0, 0, 0.5], ["Pd", "2d", 0, 0.5, 0.5], ["S", "8j", 0.162, 0.249, 0.7385], ["O", "8j", 0.0164, 0.3473, 0.6699], ["O", "8j", 0.1396, 0.1576, 0.8666], ["O", "8j", 0.1674, 0.1535, 0.5971], ["O", "8j", 0.1934, 0.162, 0.2058]], "relaxed_in": "r²SCAN", "starting_structure": "a guess, made by putting other elements into another crystal's structure, and relaxing or resizing it with learned potentials"}, "values": {"sites": {"Eu": {"Vzz_1e21_V_per_m2": null}, "Pd1": {"Vzz_1e21_V_per_m2": null}, "Pd2": {"Vzz_1e21_V_per_m2": null}, "S": {"Vzz_1e21_V_per_m2": 2.12, "asymmetry": 0.88, "isotope": "33S", "quadrupole_coupling_size_MHz": 3.56, "highest_NQR_line_MHz": 2.0}, "O1": {"Vzz_1e21_V_per_m2": 13.1, "asymmetry": 0.52, "Vzz_axis": "at 16° to its shortest bond (to S)", "isotope": "17O", "quadrupole_coupling_size_MHz": 8.13, "highest_NQR_line_MHz": 2.33}, "O2": {"Vzz_1e21_V_per_m2": 13.4, "asymmetry": 0.05, "Vzz_axis": "towards a neighbouring S", "isotope": "17O", "quadrupole_coupling_size_MHz": 8.31, "highest_NQR_line_MHz": 2.49}, "O3": {"Vzz_1e21_V_per_m2": 13.3, "asymmetry": 0.55, "Vzz_axis": "at 16° to its shortest bond (to S)", "isotope": "17O", "quadrupole_coupling_size_MHz": 8.22, "highest_NQR_line_MHz": 2.34}, "O4": {"Vzz_1e21_V_per_m2": 13.4, "asymmetry": 0.06, "Vzz_axis": "towards a neighbouring S", "isotope": "17O", "quadrupole_coupling_size_MHz": 8.31, "highest_NQR_line_MHz": 2.49}}}, "ground_state": {"method": "r²SCAN", "program": "dft", "energy_above_hull_meV_per_atom": 6, "magnetic_order": "ferrimagnetic"}, "notes_on_the_results": {"notes": ["In 10²¹ V/m², Vzz comes out as +3.04 (asymmetry 0.63) at Eu. That isn't given as a value, since the f shell isn't half full, and this calculation can't be relied on for which of its orbitals are filled.", "In 10²¹ V/m², Vzz comes out as −23.2 (asymmetry 0.16) at Pd1 and −24.8 (asymmetry 0.28) at Pd2. That isn't given as a value, since it's what is left of large parts that cancel, on which our codes have disagreed.", "By Löwdin's projections, O2's p orbital along the axis of Vzz holds 1.45 electrons, and the two across it 1.76 each on average; O3's p orbital along the axis of Vzz holds 1.43 electrons, and the two across it 1.74 each on average; O4's p orbital along the axis of Vzz holds 1.45 electrons, and the two across it 1.76 each on average. These counts move charge from anions to cations, so they compare only between sites with like neighbours, and to about 0.03 electron. In our tests such counts followed large changes of a gradient, but not always those of about 10%.", "At S, a coarser mesh of k-points may change the gradient by up to a quarter, or by 0.04 × 10²¹ V/m² where it is small.", "Where the asymmetry is near 1, Vzz's sign and axis say little.", "The remaining notes are on the crystal's structure and ground state.", "Its Eu has a moment of about 6 μB, which marks it as trivalent, or nearly so. The real trivalent ion has no moment in its ground state, since its orbital moment, which is left out here, cancels its spin. r²SCAN also puts its one empty majority-spin 4f level at or just above the Fermi level, which closes any real gap or makes it far too narrow.", "r²SCAN puts europium's filled 4f states too high, which often closes a gap, and then makes its magnetic order unreliable. In that functional the crystal's electrons nearly fill whole bands, so the real one may well be a semiconductor."]}, "run_times": {"this_property": ["r²SCAN single point with electric field gradients, 2 runs (23 atoms, spin-polarised): 64 s (300 k-points) and 2.7 min (600 k-points) on 16 vCPUs (AMD EPYC).", "r²SCAN single point (23 atoms, 360 k-points, spin-polarised): 3.2 min on 16 vCPUs (Intel Xeon).", "Together these used 1.9 vCPU-hours."]}}